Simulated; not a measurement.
{"subject": "Diffusion of one Os adatom on monolayer WS₂", "series": ["Adatoms on monolayer WS₂, in which the adatom changes", "Os adatoms on free-standing monolayers, in which the monolayer changes"], "substrate": "The cell has W₁₆S₃₂ and one adatom, in 12.68 × 12.68 Å at 60°, and is 18.6 Å high. The sheet is free-standing, with no atom held, and its unstrained r²SCAN+rVV10 lattice constant is 3.170 Å. The clean slab was relaxed in each semilocal method, also from one random shake, which found nothing lower by over 0.02 eV.", "method": {"r²SCAN+rVV10": "Plane-wave PAW in the DFT code, with a cutoff of 570 eV (the middle of a smooth one), 2 × 2 k-points centred on Γ, Gaussian smearing of 0.01 eV extrapolated to zero, and a dipole correction. Spin is collinear, with a free moment. Each site and saddle is converged to 0.03 eV/Å on DFT's own forces, and each saddle's DFT curvature along its path is negative or nearly zero, unless a doubt says otherwise. Forces had an SCF tolerance of 1e-6 eV an atom, which is looser than the default. Each energy had the default, and the program's search for lower electronic states.", "rev-vdW-DF2": "Converged in the same way at its own lattice constant (+0.1%), with a cutoff of 420 eV. r²SCAN+rVV10's points didn't give its barriers, so it had a search of its own, from those paths.", "PBEsol": "Converged in the same way at its own lattice constant (-0.8%), with a cutoff of 420 eV. r²SCAN+rVV10's points didn't give its barriers, so it had a search of its own, from those paths.", "HSE06+D3(BJ)": "Single points on r²SCAN+rVV10's structures, at 420 eV, with the search for lower electronic states. D3 has its published weights, under which its coefficients can jump along a path, so the barriers are HSE06's without it. Only each route's highest saddle was repeated.", "search": "The learned potential PET-MAD-S v1.6.0, corrected to this case's 20 r²SCAN+rVV10 points, proposed the structures. From 6 unlike places it found 1 site and traced 1 path between sites. Exchange with the surface's atoms isn't covered. Every energy here is DFT's, but which sites a saddle joins, and the stability of each point in other directions, rest on that corrected potential.", "left_out": "The energies have no zero-point or thermal part, and no spin–orbit coupling. The cell is neutral, and the surface has no defects but those named."}, "known_errors": ["Against 87 measured barriers on flat faces, mostly of metals, r²SCAN+rVV10's median error is 26% (0.08 eV), more often too high than too low, which misses our mark of 20%. Between cases that share an adatom or a substrate and differ by over 0.1 eV, it has the right order in 169 of 186 pairs, with a mean error of 47% of the mean difference. The measurements have errors too, and those of different laboratories sometimes differ severalfold. Only 9 of them aren't on metals (Ge(001), Si(001), TiO2(110), graphene), and there the median error is 31% (0.09 eV), or 26% in PBEsol.", "Against 26 measured adsorption energies of metal atoms, nearly all on metals, r²SCAN+rVV10's median error is 26% (0.53 eV; always guessing the measured median gives 15%), and it binds too strongly in 21. That misses our mark of 10%.", "A harder search from other starts, begun on another potential, was made for 10 random cases of this sort. It changed 1 of 8 barriers by over 0.03 eV (+0.03 eV), and 1 more had a value in only one of the searches. Rearranged structures are only met by chance, and it met one over 0.1 eV below the usual search's lowest in none of those cases. In one its lowest site was 0.4 eV (15%) higher.", "In 5 random cases on sheets, a wider cell changed barriers by a mean of 0.01 eV (2% of their mean size) and at most 0.02 eV, and adsorption energies by a mean of 0.03 eV (1% of their mean size) and at most 0.08 eV. In 1 case the larger cell gave no barrier."], "meanings": "An adsorption energy is from the clean slab and the free atom, and is negative where the atom binds. A barrier for hopping is the highest saddle on the lowest route that was found from the adatom's lowest site to a copy of it, less that site's energy. A structure counts as rearranged, and not as a site, if an atom of the slab has left its place, or if the adatom lies over 2 Å below where it would touch the slab from above (by covalent radii).", "energies_eV": {"barrier for hopping, in the easiest direction": {"rev-vdW-DF2": 1.405, "PBEsol": 1.58}, "adsorption energy": {"r²SCAN+rVV10": -2.471, "rev-vdW-DF2": -2.718, "PBEsol": -3.41, "HSE06+D3(BJ)": -2.43}}, "not_found": ["r²SCAN+rVV10 has no barrier for hopping in the easiest direction, as it didn't converge on a saddle at the top of the path."], "agreement_between_methods": ["The barrier for hopping spans 0.175 eV among these 2 methods, or 12% of their mean size.", "The adsorption energy spans 0.980 eV among these 4 methods, or 36% of their mean size.", "They agree on the sign of each energy that more than one of them gives."], "rates_per_second": {"about": "At 25, 100, 250 and 400 °C, for crossing one copy of that saddle from the site that its barrier counts from, by transition-state theory with no tunnelling or recrossing. The prefactors haven't been checked against measurements, and an error of 0.1 eV in a barrier changes a rate 49-fold at 25 °C and 5.6-fold at 400 °C.", "hopping, in the easiest direction": {"prefactor": "6.2e12, 7.8e12, 1.1e13, 1.4e13 (assumed to be kT/h, so these rates may be tenfold off or more)", "rev-vdW-DF2": "1.1e-11, 8.2e-7, 3.2e-1, 4.2e2", "PBEsol": "1.2e-14, 3.6e-9, 6.6e-3, 2.1e1", "fastest_over_slowest": "9.1e2, 2.3e2, 49, 20"}}, "sites_and_saddles_in_r²SCAN+rVV10": {"lowest site": {"place": "the site above W", "nearest_neighbours_A": "3 S at 2.22, 1 W at 2.66", "height_over_the_clean_slab's_outermost_atom_A": 1.13, "most_displaced_atom_of_the_slab": "S, by 0.18 Å", "adatom's_Bader_charge_e": 0.34, "adatom's_Hirshfeld_moment_muB": 1.25, "cell's_moment_muB": 2.0, "highest_filled_and_lowest_empty_level_at_the_sampled_k_points_from_the_vacuum_eV": {"r²SCAN+rVV10": [-5.08, -4.31], "HSE06+D3(BJ)": [-5.22, -3.95]}, "atoms_around_the_adatom_A": "Os 0.00 0.00 0.00; S 0.00 -1.97 -1.02; S 1.71 0.99 -1.02; S -1.71 0.99 -1.03; W 0.00 0.00 -2.66; S 3.18 -1.84 -1.13; S -3.18 -1.84 -1.13; S 0.00 3.67 -1.13; W 1.61 -2.74 -2.70; W 3.18 -0.02 -2.70; W -1.61 -2.74 -2.70; W 1.57 2.76 -2.70; W -3.18 -0.02 -2.70; W -1.57 2.76 -2.70"}}, "in_the_other_searches": {"rev-vdW-DF2": {"lowest site": {"place": "the site above W", "nearest_neighbours_A": "3 S at 2.23, 1 W at 2.68", "size_of_the_adatom's_moment_muB": 1.13}, "saddle of the easiest hop": {"place": "0.2 Å from a hexagon's centre", "nearest_neighbours_A": "1 S at 2.26, 1 S at 2.27, 1 S at 2.48", "size_of_the_adatom's_moment_muB": 1.34}}, "PBEsol": {"lowest site": {"place": "the site above W", "nearest_neighbours_A": "3 S at 2.21, 1 W at 2.66", "size_of_the_adatom's_moment_muB": 1.14}, "saddle of the easiest hop": {"place": "0.6 Å from a hexagon's centre", "nearest_neighbours_A": "2 S at 2.20", "size_of_the_adatom's_moment_muB": 1.48}}}, "clean_surface": {"band_edges_on_a_Γ_centred_3x3_mesh_from_the_vacuum_eV": {"r²SCAN+rVV10": [-5.95, -3.98], "HSE06+D3(BJ)": [-6.12, -3.79]}, "the_same_at_the_k_points_of_the_adatom's_runs,_which_can_miss_the_edges": {"r²SCAN+rVV10": [-5.97, -3.7], "HSE06+D3(BJ)": [-6.19, -3.47]}}, "free_atom": {"moment_muB": {"r²SCAN+rVV10": 4.0, "rev-vdW-DF2": 4.0, "PBEsol": 4.0, "HSE06+D3(BJ)": 4.0}}, "run_times": ["r²SCAN+rVV10 scan of a sheet's lattice constant in the DFT code (3 atoms): 13 s on 8 vCPUs (AMD EPYC).", "r²SCAN+rVV10 relaxation of a clean slab (48 atoms): 66 s on 16 vCPUs (AMD EPYC).", "search for sites and paths on the learned potential PET-MAD-S v1.6.0 (49 atoms): 142 s on 8 vCPUs (Intel Xeon).", "r²SCAN+rVV10 single points that steer the search in the DFT code, 5 runs (49 atoms): 17 to 32 s each on one H100.", "search for sites and paths on the learned potential PET-MAD-S v1.6.0, corrected to the DFT points so far, 12 runs (49 atoms): 106 to 2,013 s each on 8 vCPUs (AMD EPYC, Intel Xeon).", "r²SCAN+rVV10 points that settle a minimum, and its search for lower states, in the DFT code (49 atoms): 32 s on one H100.", "r²SCAN+rVV10 points that settle a saddle, and its search for lower states, in the DFT code, 2 runs (49 atoms): 50 to 89 s each on one H100.", "r²SCAN+rVV10 single point of a clean slab, with the search for lower states, in the DFT code (48 atoms): 132 s on 16 vCPUs (Intel Xeon).", "r²SCAN+rVV10 states of a free atom in the DFT code (1 atoms): 363 s on 8 vCPUs (AMD EPYC).", "r²SCAN+rVV10 single point of a clean slab, for its band edges, in the DFT code (48 atoms): 16 s on 32 vCPUs (Intel Xeon).", "rev-vdW-DF2 scan of a sheet's lattice constant in the DFT code (3 atoms): 23 s on 8 vCPUs (AMD EPYC).", "rev-vdW-DF2 relaxation of a clean slab, 2 runs (48 atoms): 11 to 73 s each on 16 vCPUs (AMD EPYC, Intel Xeon 6975P-C).", "rev-vdW-DF2 single point of a clean slab, with the search for lower states, in the DFT code (48 atoms): 62 s on 16 vCPUs (Intel Xeon).", "rev-vdW-DF2 states of a free atom in the DFT code (1 atoms): 43 s on 8 vCPUs (AMD EPYC).", "rev-vdW-DF2 points that settle a minimum, and its search for lower states, in the DFT code, 2 runs (49 atoms): 29 to 34 s each on one H100.", "rev-vdW-DF2 single points that steer the search in the DFT code, 4 runs (49 atoms): 11 to 16 s each on one H100.", "rev-vdW-DF2 points that settle a saddle, and its search for lower states, in the DFT code (49 atoms): 46 s on one H100.", "PBEsol scan of a sheet's lattice constant in the DFT code (3 atoms): 12 s on 8 vCPUs (AMD EPYC).", "PBEsol relaxation of a clean slab, 2 runs (48 atoms): 9 to 92 s each on 16 vCPUs (AMD EPYC, Intel Xeon).", "PBEsol single point of a clean slab, with the search for lower states, in the DFT code (48 atoms): 34 s on 16 vCPUs (AMD EPYC).", "PBEsol states of a free atom in the DFT code (1 atoms): 23 s on 8 vCPUs (AMD EPYC).", "PBEsol points that settle a minimum, and its search for lower states, in the DFT code, 2 runs (49 atoms): 22 to 32 s each on one H100.", "PBEsol single points that steer the search in the DFT code, 5 runs (49 atoms): 9 to 18 s each on one H100.", "PBEsol points that settle a saddle, and its search for lower states, in the DFT code (49 atoms): 42 s on one H100.", "HSE06+D3(BJ) single point of a clean slab, with the search for lower states, in the DFT code (48 atoms): 701 s on 32 vCPUs (AMD EPYC 9755).", "HSE06+D3(BJ) states of a free atom in the DFT code (1 atoms): 183 s on 8 vCPUs (Intel Xeon).", "HSE06+D3(BJ) single point of a clean slab, for its band edges, in the DFT code (48 atoms): 32 s on 32 vCPUs (Intel Xeon).", "HSE06+D3(BJ) single points, with the search for lower states, in the DFT code (49 atoms): 26 s on one H100."]}